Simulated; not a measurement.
{"formula": "LiBiBO3", "space_group": "P-1", "property": "orbital make-up of the electronic states", "method": {"name": "r²SCAN, with Löwdin's projections of the states", "program": "our DFT code", "known_error": "In our tests on 61 crystals, our DFT code and VASP agreed within 0.05 eV on a centre and 1 point on a share nine times in ten, but another choice of orbitals often changes a share by 10 to 60% of itself, and typically moves a centre by 0.1 eV, or by 0.3 for an early metal's d and 0.7 for a metal's p."}, "notes": ["Our DFT code projects the states on free atoms' orbitals, made orthogonal by Löwdin's method, and our own script averages over energy, so counts and shares are approximate.", "A shell's centre is the mean energy of the middle 80% of its filled states, over all its element's atoms, and its marks are the means around their 10% and 90% points. Its count includes its share of the bonds, so a formally empty shell has one too.", "What a shell has below the lowest energy that is counted, as in the 2s bands of N, O and F, is left out, so its count can be short.", "Energies are from the valence-band top, and states are counted down to −12 eV, or −17 for Bi 6s. A shell may have gaps between its marks, so its centre is a mean and needn't be a level. Weight in a distant band can pull a mark far out, and the centre too.", "The shares of the highest filled and the lowest empty state are means over any states that are degenerate with them. Those within 0.3 eV can differ, since a flatter band nearby can outweigh that state.", "The rest of the states lies in shells that aren't named, such as most elements' outer s, or in no orbital, as between the atoms. Most metals' empty p shells aren't projected on, so their neighbours' counts and shares take in part of that weight.", "These states are calculated without spin–orbit coupling, which would split Bi 6p.", "The remaining notes are on the crystal's structure and ground state.", "The gap in r²SCAN is typically 20 to 30% too narrow, by our tests.", "With spin–orbit coupling a gap in r²SCAN is usually too narrow, so it needn't be nearer the real one than the gap without."], "structure": {"cell": {"a": 5.141, "b": 5.538, "c": 6.603, "alpha": 79.69, "beta": 80.39, "gamma": 62.53}, "sites": [["Li", "2i", 0.2295, 0.4106, 0.3598], ["Bi", "2i", 0.0592, 0.9636, 0.7681], ["B", "2i", 0.4601, 0.1916, 0.7268], ["O", "2i", 0.1699, 0.3242, 0.6814], ["O", "2i", 0.3746, 0.6722, 0.2756], ["O", "2i", 0.4098, 0.0886, 0.2333]], "relaxed_in": "r²SCAN", "starting_structure": "a calculated one from the Alexandria database"}, "values": {"filled_shells": {"Bi 6s": {"electrons_per_atom": 1.8, "centre_eV": -10.08, "lower_mark_eV": -11.4, "upper_mark_eV": -4.0}, "Bi 6p": {"electrons_per_atom": 1.9, "centre_eV": -3.14, "lower_mark_eV": -6.9, "upper_mark_eV": -0.5}, "B 2p": {"electrons_per_atom": 1.0, "centre_eV": -5.78, "lower_mark_eV": -7.0, "upper_mark_eV": -4.6}, "O 2p": {"electrons_per_atom": 5.0, "centre_eV": -4.24, "lower_mark_eV": -7.0, "upper_mark_eV": -2.3}}, "shares_within_0.3_eV_of_the_valence_band_top_percent": {"Bi 6p": 75, "O 2p": 15, "Bi 6s": 6, "B 2p": 1, "the rest": 2}, "shares_within_0.3_eV_of_the_conduction_band_bottom_percent": {"Bi 6p": 81, "O 2p": 10, "Bi 6s": 2, "B 2p": 1, "the rest": 6}, "shares_of_the_highest_filled_state_percent": {"Bi 6p": 74, "O 2p": 16, "Bi 6s": 7, "the rest": 2}, "shares_of_the_lowest_empty_state_percent": {"Bi 6p": 80, "O 2p": 10, "Bi 6s": 3, "the rest": 6}}, "ground_state": {"method": "r²SCAN", "program": "our DFT code", "energy_above_hull_meV_per_atom": 84, "magnetic_order": "none"}, "run_times": {"this_property": ["Our DFT code, r²SCAN single point with density of states (12 atoms, 120 k-points, 1,296-point k-mesh for the density of states): 16 s on 16 vCPUs (AMD EPYC)."]}}